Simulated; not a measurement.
{"formula": "Fe5Ni4", "space_group": "I4/mmm", "property": "magnetic moments under pressure", "method": {"name": "r²SCAN, from cells of slightly less and more volume with the shape and atoms relaxed, at 0 K", "program": "dft", "known_error": "In our tests of r²SCAN on three strongly magnetic metals, the net moment's fall with pressure was within 12% of the measured one in two of them, but three times too small in YFe₂, and in 29 crystals whose d ln m/d ln V was 1 or more, another meta-GGA found no magnetic order in half, and typically differed by a factor of two in the rest."}, "notes": ["The remaining notes are on the crystal's structure and ground state.", "r²SCAN puts the magnetic metals Cr, Fe and Co too low in energy beside many of their compounds, so one that has been made can seem unstable, most of all where that element is among its competing phases.", "r²SCAN can give a metal moments that are too large, or that the real one lacks, and can choose the wrong order."], "structure": {"cell": {"a": 7.707, "c": 3.428}, "sites": [["Fe", "2a", 0, 0, 0], ["Fe", "8h", 0.3308, 0.3308, 0], ["Ni", "8i", 0.3374, 0, 0]], "relaxed_in": "r²SCAN", "starting_structure": "a calculated one from the Alexandria database"}, "values": {"log_moment_slope_with_log_volume": 0.49, "hydrostatic_bulk_modulus_GPa": 189}, "ground_state": {"method": "r²SCAN", "program": "dft", "energy_above_hull_meV_per_atom": 68, "magnetic_order": "ferromagnetic"}, "notes_on_the_results": {"notes": ["With 2% less and more volume (steps of 0.02 in ln V), and the shape and atoms relaxed, in the same magnetic order, the pressure changes by +3.93 and −3.63 GPa, which is a bulk modulus of 189 GPa. Each 1% of volume changes a by 0.43% and c by 0.14%.", "The integral of the spin density's size, which is 2.13 μB per atom, changes by −1.01% when squeezed and by +0.95% when stretched, so d ln m/d ln V is 0.49. The net moment changes by −0.145 and +0.135 μB per formula unit.", "The remaining notes are on the crystal's structure and ground state.", "Another structure of this formula, one from Alexandria in space group I4/mmm too but with its atoms arranged differently, lies 25 meV per atom below the crystal."]}, "run_times": {"this_property": ["r²SCAN relaxation in a fixed cell, 7 runs (9 atoms, 1,029 k-points, spin-polarised): from 13 s (1 step) to 28 s (3 steps) on 16 vCPUs (AMD EPYC), summing to 2.2 min."]}}